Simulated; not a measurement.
{"property": "core-level binding energies and their shifts (XPS)", "surface": "bare amorphous InGaZnO₄", "species": "Mo(CO)6 (hexacarbonylmolybdenum), adsorbed whole. 1 of its C is bonded to 1 O of the surface; its Mo is bonded to 1 Ga of the surface; 1 of its O is bonded to 1 Zn of the surface. Within the slab 1 Ga–O bond opened.", "structure_from": "r²SCAN+rVV10 in our DFT code relaxed it, after a search with a learned potential. It's the lowest structure found in which the adsorbate stays whole, and its reactions, which may lead lower, weren't searched for. In that functional it lies at -1.40 eV from the clean slab and the free adsorbate.", "series": ["Core levels after adsorption of compounds of Mo on bare amorphous InGaZnO₄, changing the ligands"], "slab": "The slab was cut from a glass that the learned potential PET-MAD-S 1.6 quenched from the melt, and that r²SCAN+rVV10 relaxed to zero stress. Its lower part is held, and carries three split water molecules. That potential placed the water, and annealed the slab, and r²SCAN+rVV10 then chose among several forms. Here its cell has 57 O, 12 Zn, 12 In, 12 Ga, 6 H, Mo and 6 C in all, on 1.16 nm², which makes 0.86 of the added species per nm². This is one patch of 1.2 nm² of one glass, whose sites differ from each other and from other patches'.", "definition": "A binding energy is the energy that takes one electron out of that atom's core shell, with the other electrons relaxed and the nuclei held, as in the main line of an X-ray photoelectron spectrum (XPS). It counts from the clean face's vacuum level, with the substrate's own lines held where they are on the clean face, as spectra are aligned in practice. A measured spectrum counts from the sample's Fermi level, and so lies several eV lower, so it's the distances between the lines here, the substrate's included, that compare with one. A shift is this line less the other, so that a positive one is a higher binding energy. Its initial-state part is the change in the depth of the shell's Kohn–Sham level without a hole, and its final-state part is the rest, which is negative where the hole is better screened. Satellites, multiplets and vibrations are left out.", "method": "Plane-wave PAW DFT in VASP 6.6.1, in r²SCAN, HSE06 and PBEsol, all on that one structure, with a cutoff of 450 eV, real-space projectors, Gaussian smearing of 0.05 eV, the Γ point, and the Coulomb kernel cut off across the vacuum. The PAW files are O, Zn, In_d, Ga_d, H, Mo_sv and C. Each energy is the difference of two self-consistent total energies, with and without the hole (ΔSCF). The hole is spherical and has no spin, and the rest of the core is frozen. The runs have no spin. The electron leaves the slab. Our own classical correction turns the thin slab, with a hole in every cell, into a thick solid with one hole. It treats the hole as a charge in a layered dielectric (after Komsa and Pasquarello, Phys. Rev. Lett. 110, 095505, 2013), whose permittivity is the slab's own answer to a field in r²SCAN. With a hole the bands' fillings are held, with few or no empty bands, so VASP's warnings of too few bands and of their order are expected. The energy is minimised until a step gains under 3 meV, or for at most 16 steps (twice, if those still gain over 30), in PBEsol from the ground state's orbitals, and then in each other functional from the last one's. That aims at the state which grows out of the ground state, though where the hole pulls an empty level down, electrons can drift into it. Charges are Bader's, from critic2, and count the hole's own. They're only a rough guide to a shift, since a hole makes its atom's basin swell, and the border between two atoms of one element moves easily. So a species' gain of Bader electrons overstates what the hole draws from the slab, most of all where its atom is bonded to the surface. A bond here is a distance within about 0.4 Å of the sum of two covalent radii.", "scale": "", "known_errors": "Our lab check was on OH, water and small molecules on oxides, half of them on TiO₂. r²SCAN missed 14 measured shifts between two lines of one element in one sample by 0.30 eV on average, or 11% of their mean size (HSE06 by 0.31 eV and PBEsol by 0.29 eV), and by 1.1 at most, and had the right sign in 14 of the 14 of 0.2 eV or more. It missed 4 distances between lines of unlike elements by 0.34 eV on average, or 0.16% (HSE06 by 0.26 eV and PBEsol by 0.53 eV), and by 0.5 at most. That met our own marks. It had no case like this one, with such a species on this sort of substrate, so these values' errors may be larger. A transition metal's own line in a compound is less sure: r²SCAN missed 6 measured shifts of Ti, Cr, Fe and Co between gases by 0.45 eV on average, or 18% (HSE06 by 0.30 eV). The scale of Mo, Zn, Ga and In is set in a metallic crystal, and carries over to other materials less well. On such scales r²SCAN's binding energies of gases were off from measurements by -0.1 to +0.1 eV for Sn, -1.2 to -0.3 eV for Ti, -1.1 to -0.3 eV for Cr, +0.3 to +0.4 eV for Fe and +0.2 to +0.9 eV for Co (at most 0.3%), and no other element was tested. A distance between such a line and another element's has that error too, and shifts between like compounds should be surer. On the molecules by which we chose the PAW files, r²SCAN's shifts differed on average from those of all-electron PySCF, whose whole core relaxes, by 0.17 eV for Mo (3%; 4 molecules; 0.04 eV in the final-state part alone), 0.03 eV for O (2%; 8 molecules; 0.05 eV in the final-state part alone), 0.05 eV for C (1%; 10 molecules; 0.03 eV in the final-state part alone), 0.14 eV for Zn (6%; 3 molecules; 0.29 eV in the final-state part alone), 0.04 eV for Ga (2%; 4 molecules; 0.29 eV in the final-state part alone) and 0.04 eV for In (2%; 3 molecules; 0.08 eV in the final-state part alone). In tests on a few insulators and semiconductors, a line moved by 0.03 eV on average and 0.16 at most with the holes twice as far apart, at the same coverage (21 holes, in PBEsol); by 0.03 eV on average and 0.10 at most with a thicker slab (9 holes, in PBEsol); by 0.01 eV on average and 0.08 at most with a finer k-mesh (15 holes, in PBEsol); by 0.03 eV on average and 0.13 at most with a cutoff of 600 eV and exact projectors (9 holes, in r²SCAN). Between our thin slabs of one compound, the distance of the substrate's own lines from each other varies by up to about 0.4 eV (0.7 in SrTiO₃). No shift of a surface species from a free molecule was checked against measurements, and such a one also has the error of the face's vacuum level. The lines are for this coverage, and include the field of the species in the other cells. In three PBEsol tests outside metals, a quarter of the coverage moved a line by 0.14 to 0.37 eV, or 14 to 27% of the species' change to the vacuum level. A line also depends on its structure: bonds 0.02 Å shorter moved one molecule's Hf 4f by 0.22 eV.", "substrate": {"about": "Its own lines are of a hole on one atom near the clean slab's middle, which is only 5 Å under its outermost atoms, moved by their initial-state shifts to the mean of that element's atoms there.", "binding_energy_eV": {"In 3d5/2": {"r²SCAN": 450.38, "HSE06": 450.5, "PBEsol": 450.19}, "Ga 2p3/2": {"r²SCAN": 1123.01, "HSE06": 1123.15, "PBEsol": 1122.76}, "Zn 2p3/2": {"r²SCAN": 1027.16, "HSE06": 1027.3, "PBEsol": 1027.0}, "O 1s": {"r²SCAN": 536.04, "HSE06": 536.05, "PBEsol": 536.09}}, "standard_deviation_of_those_atoms'_levels_in_r²SCAN_eV": {"In": 0.25, "Ga": 0.2, "Zn": 0.23, "O": 0.27}, "electronic_permittivity_in_the_slab's_middle_in_r²SCAN": 4.1, "change_of_the_vacuum_level_from_the_clean_face's_in_r²SCAN_eV": -0.54}, "lines": [{"line": "Mo 3d5/2", "atom": "Mo1", "which_is": "Mo in Mo(CO)6, bonded to 6 C, and to Ga of the surface", "atoms_like_it_with_itself": 1, "bond_lengths_ang": {"C": [2.0, 2.03, 2.05, 2.06, 2.09, 2.28], "surface Ga": [2.72]}, "height_over_the_clean_face's_outermost_heavy_atom_ang": 0.8, "binding_energy_eV": {"r²SCAN": 234.69, "HSE06": 234.86, "PBEsol": 234.49}, "shifts": [{"from": "free Mo(CO)6's Mo bonded to 6 C", "eV": {"r²SCAN": -0.15, "HSE06": 0.01, "PBEsol": -0.31}, "initial-state_part_in_r²SCAN_eV": 1.01, "final-state_part_in_r²SCAN_eV": -1.16}], "in_r²SCAN": {"bader_charge_without_and_with_the_hole_e": [1.32, 1.0], "species'_gain_of_bader_electrons_with_the_hole": 0.31, "correction_for_the_hole's_images_already_included_eV": 2.95}}, {"line": "O 1s", "atom": "O2", "which_is": "O in Mo(CO)6, bonded to C, and to Zn of the surface", "atoms_like_it_with_itself": 1, "bond_lengths_ang": {"C": [1.26], "surface Zn": [2.05]}, "height_over_the_clean_face's_outermost_heavy_atom_ang": -0.1, "binding_energy_eV": {"r²SCAN": 537.71, "HSE06": 537.69, "PBEsol": 537.69}, "shifts": [{"from": "the substrate's own line", "eV": {"r²SCAN": 1.67, "HSE06": 1.64, "PBEsol": 1.6}, "initial-state_part_in_r²SCAN_eV": 1.18, "final-state_part_in_r²SCAN_eV": 0.49}, {"from": "free Mo(CO)6's O bonded to C", "eV": {"r²SCAN": -2.08, "HSE06": -2.1, "PBEsol": -2.11}, "initial-state_part_in_r²SCAN_eV": -0.88, "final-state_part_in_r²SCAN_eV": -1.2}], "in_r²SCAN": {"bader_charge_without_and_with_the_hole_e": [-1.24, -0.75], "species'_gain_of_bader_electrons_with_the_hole": 0.31, "correction_for_the_hole's_images_already_included_eV": 2.85}}, {"line": "C 1s", "atom": "C3", "which_is": "C in Mo(CO)6, bonded to O and Mo, and to O of the surface", "atoms_like_it_with_itself": 1, "bond_lengths_ang": {"O": [1.26], "Mo": [2.28], "surface O": [1.31]}, "height_over_the_clean_face's_outermost_heavy_atom_ang": 0.2, "doubt": "Its energy was slow to settle, probably as electrons drifted into a level that the hole pulls down. So every functional's value may include some or all of that transfer, and a measured line may be split, or lie higher. ", "binding_energy_eV": {"r²SCAN": 293.61, "HSE06": 293.96, "PBEsol": 293.51}, "shifts": [{"from": "free Mo(CO)6's C bonded to O and Mo", "eV": {"r²SCAN": 0.21, "HSE06": 0.19, "PBEsol": 0.11}, "initial-state_part_in_r²SCAN_eV": 1.61, "final-state_part_in_r²SCAN_eV": -1.4}], "in_r²SCAN": {"bader_charge_without_and_with_the_hole_e": [1.29, 0.38], "species'_gain_of_bader_electrons_with_the_hole": 0.88, "correction_for_the_hole's_images_already_included_eV": 2.86}}, {"line": "O 1s", "atom": "O4", "which_is": "O in Mo(CO)6, bonded to C", "atoms_like_it_with_itself": 5, "bond_lengths_ang": {"C": [1.15]}, "height_over_the_clean_face's_outermost_heavy_atom_ang": -1.0, "binding_energy_eV": {"r²SCAN": 539.25, "HSE06": 539.28, "PBEsol": 539.12}, "shifts": [{"from": "the substrate's own line", "eV": {"r²SCAN": 3.21, "HSE06": 3.24, "PBEsol": 3.04}, "initial-state_part_in_r²SCAN_eV": 2.79, "final-state_part_in_r²SCAN_eV": 0.42}, {"from": "free Mo(CO)6's O bonded to C", "eV": {"r²SCAN": -0.54, "HSE06": -0.51, "PBEsol": -0.67}, "initial-state_part_in_r²SCAN_eV": 0.74, "final-state_part_in_r²SCAN_eV": -1.28}], "in_r²SCAN": {"bader_charge_without_and_with_the_hole_e": [-1.18, -0.73], "species'_gain_of_bader_electrons_with_the_hole": 0.25, "range_of_the_like_atoms'_initial-state_shifts_from_this_one_eV": [-0.05, 0.4], "correction_for_the_hole's_images_already_included_eV": 2.88}}, {"line": "C 1s", "atom": "C5", "which_is": "C in Mo(CO)6, bonded to O and Mo", "atoms_like_it_with_itself": 5, "bond_lengths_ang": {"O": [1.14], "Mo": [2.03]}, "height_over_the_clean_face's_outermost_heavy_atom_ang": 2.0, "doubt": "Its energy was slow to settle, probably as electrons drifted into a level that the hole pulls down. So every functional's value may include some or all of that transfer, and a measured line may be split, or lie higher. ", "binding_energy_eV": {"r²SCAN": 293.18, "HSE06": 293.67, "PBEsol": 293.04}, "shifts": [{"from": "free Mo(CO)6's C bonded to O and Mo", "eV": {"r²SCAN": -0.22, "HSE06": -0.09, "PBEsol": -0.36}, "initial-state_part_in_r²SCAN_eV": 0.95, "final-state_part_in_r²SCAN_eV": -1.17}], "in_r²SCAN": {"bader_charge_without_and_with_the_hole_e": [0.92, 0.37], "species'_gain_of_bader_electrons_with_the_hole": 0.3, "range_of_the_like_atoms'_initial-state_shifts_from_this_one_eV": [-0.27, 0.18], "correction_for_the_hole's_images_already_included_eV": 2.98}}, {"line": "Zn 2p3/2", "atom": "Zn6", "which_is": "surface Zn bonded to 3 O, and to O of the species", "atoms_like_it_with_itself": 1, "bond_lengths_ang": {"O": [1.91, 1.94, 2.03], "species O": [2.05]}, "height_over_the_clean_face's_outermost_heavy_atom_ang": -1.6, "binding_energy_eV": {"r²SCAN": 1027.46, "HSE06": 1027.6, "PBEsol": 1027.31}, "shifts": [{"from": "the substrate's own line", "eV": {"r²SCAN": 0.3, "HSE06": 0.3, "PBEsol": 0.31}, "initial-state_part_in_r²SCAN_eV": 0.14, "final-state_part_in_r²SCAN_eV": 0.16}], "in_r²SCAN": {"bader_charge_without_and_with_the_hole_e": [1.34, 1.94], "correction_for_the_hole's_images_already_included_eV": 2.69}}, {"line": "O 1s", "atom": "O7", "which_is": "surface O bonded to Ga, and to C of the species", "atoms_like_it_with_itself": 1, "bond_lengths_ang": {"Ga": [1.88], "species C": [1.31]}, "height_over_the_clean_face's_outermost_heavy_atom_ang": 0.4, "binding_energy_eV": {"r²SCAN": 537.76, "HSE06": 537.78, "PBEsol": 537.76}, "shifts": [{"from": "the substrate's own line", "eV": {"r²SCAN": 1.73, "HSE06": 1.74, "PBEsol": 1.67}, "initial-state_part_in_r²SCAN_eV": 1.05, "final-state_part_in_r²SCAN_eV": 0.68}], "in_r²SCAN": {"bader_charge_without_and_with_the_hole_e": [-1.22, -0.72], "correction_for_the_hole's_images_already_included_eV": 2.86}}, {"line": "Ga 2p3/2", "atom": "Ga8", "which_is": "surface Ga bonded to 3 O, and to Mo of the species", "atoms_like_it_with_itself": 1, "bond_lengths_ang": {"O": [1.83, 1.86, 1.92], "species Mo": [2.72]}, "height_over_the_clean_face's_outermost_heavy_atom_ang": -1.8, "binding_energy_eV": {"r²SCAN": 1123.01, "HSE06": 1123.13, "PBEsol": 1122.79}, "shifts": [{"from": "the substrate's own line", "eV": {"r²SCAN": 0.0, "HSE06": -0.02, "PBEsol": 0.03}, "initial-state_part_in_r²SCAN_eV": 0.44, "final-state_part_in_r²SCAN_eV": -0.44}], "in_r²SCAN": {"bader_charge_without_and_with_the_hole_e": [1.48, 1.65], "correction_for_the_hole's_images_already_included_eV": 2.76}}], "agreement_of_the_functionals": {"shifts_whose_sign_they_agree_on": 7, "shifts_whose_sign_they_disagree_on": 0, "other_shifts_within_0.1_eV_of_zero_in_one_or_more": 3, "their_mean_span": "0.13 eV, or 13% of the shifts' mean size"}, "clean_face's_top_atoms'_binding_energies_in_r²SCAN_eV": ["Ga bonded to 4 O, 2.5 Å deep: 1122.68", "Ga bonded to 4 O, 1.2 Å deep: 1123.17", "Zn bonded to 3 O, 3.0 Å deep: 1027.48", "Zn bonded to 3 O, 1.9 Å deep: 1028.13", "O bonded to Ga and In, 0.0 Å deep: 535.19", "O bonded to 2 Ga and Zn, 3.1 Å deep: 536.43", "O bonded to Zn and 2 Ga, 0.9 Å deep: 537.14", "O bonded to Ga, Zn and In, 2.0 Å deep: 536.06", "O bonded to Ga, Zn and In, 2.1 Å deep: 536.50", "O bonded to 3 Ga, 2.8 Å deep: 535.98", "O bonded to 3 Ga, 1.5 Å deep: 537.15", "O bonded to 2 Ga, 0.4 Å deep: 535.70"], "structure": {"about": "In Å, with z along the outward normal. The atoms with lines are numbered, and the rest of the species and the slab's nearest atoms follow.", "cell_ang": [[10.829, 0.0, 0.0], [0.318, 10.751, 0.0], [0.0, 0.0, 25.0]], "atoms": ["Mo1 0.00 0.00 0.00", "O2 3.06 -0.16 -0.89", "C3 2.04 -0.83 -0.58", "O4 -2.04 1.55 -1.81", "C5 -1.53 0.47 1.26", "Zn6 3.27 1.19 -2.41", "O7 2.12 -2.12 -0.42", "Ga8 0.65 -0.43 -2.60", "C -1.27 0.91 -1.25", "O -2.40 0.70 1.95", "C 0.94 1.83 0.02", "O 1.48 2.83 -0.06", "C -0.81 -1.87 -0.31", "O -1.26 -2.89 -0.56", "C 0.97 -0.49 1.78", "O 1.47 -0.70 2.78", "O 1.51 1.06 -3.20", "O -0.41 -1.04 -4.00", "Ga 2.66 -2.93 -2.03", "O 3.65 3.03 -2.71", "O 1.83 -1.83 -3.18", "O 4.61 -0.04 -3.30", "Zn -4.23 0.80 -3.12", "Ga 0.95 -2.03 -4.95", "O 7.29 -0.84 -2.41", "O -1.42 2.91 -4.29", "O -4.38 2.64 -3.16", "O 4.51 -2.90 -1.91", "O -1.81 4.54 -1.68", "In -3.73 4.12 -1.90", "Ga 4.09 -0.27 -5.06", "Zn -2.28 -1.08 -3.83", "Zn 5.61 -1.54 -2.37", "O 3.13 5.98 -2.20", "In -5.95 3.21 -4.48", "O 4.18 1.49 -5.60", "O -3.25 0.66 -4.85", "Ga 2.52 4.45 -3.03", "Ga -1.05 4.48 -3.29", "O 0.77 4.06 -3.18"]}, "run_times": ["the ground state of a slab in VASP, in PBEsol and then r²SCAN and then HSE06, with its answer to a field (106 atoms): 1,509 s on 16 vCPUs (Intel Xeon).", "a core hole of a slab in VASP, in PBEsol and then r²SCAN and then HSE06, 8 runs (106 atoms): 991 to 2,032 s each on 16 vCPUs (AMD EPYC, Intel Xeon)."]}